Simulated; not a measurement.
{"formula": "Li6MnSe4", "space_group": "P6_3mc", "property": "relaxed structure and formation energy", "method": {"name": "r²SCAN", "program": "dft", "known_error": "On compounds other than oxides and halides in our tests, it missed measured formation enthalpies by 0.06 eV per atom and volumes by 1.6% on average. Its competing phases and elements may have used any of our builds. Put on one zero, their energies agreed within 0.13 meV per atom in nine of ten, but about one magnetic run in fifty ended in another state."}, "notes": ["A learned potential took the relaxation's first steps, and DFT finished it. No distortion of lower symmetry was looked for, except any that an order of spins or orbitals brings, so the crystal may be unstable against one.", "The hull is built from a list of measured and predicted phases of these elements, in the same method. Most of those were relaxed by a learned potential and then loosely by DFT, which in a few left the potential's cell as it was.", "In our tests the cohesive energies of 22 transition metals missed by 0.4 eV per atom on average, and a compound carries its elements' errors in proportion.", "A label such as Li1 counts that element's sites, in the structure's order.", "Its gap is called direct or indirect in the zone of the magnetic cell, which is twice as large as the crystal's primitive cell and folds its bands.", "r²SCAN can choose the wrong magnetic order, or give one to a crystal that really has none."], "caution": "Some of these results are doubtful; see the notes after them.", "values": {"formation_energy_eV_per_atom": -1.281, "energy_above_hull_meV_per_atom": 59, "cohesive_energy_eV_per_atom": 3.35, "band_gap_eV": 2.76, "gap_is_direct": false, "least_direct_gap_eV": 2.79, "density_g_per_cm3": 3.25, "volume_Å3_per_atom": 19.13, "magnetic_order": "antiferromagnetic", "kind_of_order_is_decided_in_this_method": true, "net_moment_μB_per_formula_unit": 0.0, "dimensions_of_bonding": 3, "is_polar": true, "nearest_neighbours_Å": {"Mn–Se": 2.48, "Li–Se": 2.54}, "neighbours": {"Li1": "4 Se (2 at 2.54, 1 at 2.63 and 1 at 2.78 Å) [LiSe₄ tetrahedron, angles 97 to 124°]", "Li2": "5 Se (1 at 2.56, 2 at 2.70 and 2 at 3.25 Å), 4 Li (2 at 3.03 and 2 at 3.25 Å) and 2 Mn at 3.08 and 3.18 Å [1 more Se at 3.44 Å]", "Mn": "4 Se at 2.48 Å and 9 Li (3 at 3.08, 3 at 3.18 and 3 at 3.24 Å) [MnSe₄ tetrahedron]", "Se1": "1 Mn at 2.48 Å and 6 Li (3 at 2.56 and 3 at 2.78 Å)", "Se2": "1 Mn at 2.48 Å and 7 Li (5 at 2.54 to 2.70 and 2 at 3.25 Å)"}, "lowest_mixture_of_other_formulas": [{"formula": "Li2Se", "space_group": "Fm-3m", "share_of_atoms": 0.818, "formation_energy_eV_per_atom": -1.429, "structure_is_from": "the Materials Project"}, {"formula": "MnSe", "space_group": "F-43m", "share_of_atoms": 0.182, "formation_energy_eV_per_atom": -0.94, "structure_is_from": "the Materials Project"}], "energy_above_that_mixture_meV_per_atom": 59}, "structure": {"cell": {"a": 8.539, "c": 6.664}, "sites": [["Li", "6c", 0.1513, 0.8487, 0], ["Li", "6c", 0.4602, 0.5398, 0.3636], ["Mn", "2b", "1/3", "2/3", 0.7298], ["Se", "2b", "1/3", "2/3", 0.1022], ["Se", "6c", 0.1748, 0.8252, 0.609]], "relaxed_in": "r²SCAN", "before_relaxation": {"source": "a guess, made by putting other elements into another crystal's structure, and relaxing or resizing it with learned potentials", "space_group": "P6_3mc", "cell": {"a": 8.554, "c": 6.644}, "sites": [["Li", "6c", 0.1516, 0.8484, 0], ["Li", "6c", 0.4601, 0.5399, 0.3623], ["Mn", "2b", "1/3", "2/3", 0.7282], ["Se", "2b", "1/3", "2/3", 0.1013], ["Se", "6c", 0.1747, 0.8253, 0.6072]]}}, "notes_on_the_results": {"notes": ["Through its 4 Se, Li1 shares edges with 4 Li and 1 Mn, and corners with 15 Li (Li–Se–Li 100 to 157°) and 2 Mn. Through its 5 Se, Li2 shares edges with 8 Li and 2 Mn, and corners with 13 Li (Li–Se–Li 109 to 157°) and 1 Mn. Through its 4 Se, Mn shares edges with 9 Li, and corners with 9 Li.", "The formation energy is relative to bcc Li, antiferromagnetic δ-Mn (lower in r²SCAN than its usual form) and trigonal Se.", "Another structure of this formula, one built by analogy in space group P4_2/nmc, lies 47 meV per atom below the crystal. That structure has a formation energy of −1.329 eV per atom and 19.7 Å³ per atom, and is listed with 22 atoms in its primitive cell. On its own mesh of k-points, that structure's gap is 2.9 eV in r²SCAN (a full calculation may find another magnetic order, and a gap that differs by about 1 eV).", "The MnSe in the mixture lies 40 meV per atom below its usual form, which is in space group Fm-3m (COD 1541251).", "The relaxed crystal is itself among the listed phases, one built by analogy with a form of Na₆MnSe₄.", "Without a U, the gap in r²SCAN of a compound with moments on an open d shell can be several times too narrow."]}, "run_times": {"relaxation_and_ground_state": ["The learned potential PET-OMat, first guess at the structure, which DFT may not use (22 atoms): 7 s on 4 vCPUs (AMD EPYC).", "r²SCAN single point, 4 runs (22 atoms, spin-polarised): from 21 s (4×4×4 k-mesh, light settings) to 68 s (36 k-points) on 4 vCPUs (Intel Xeon), summing to 2.3 min.", "r²SCAN single point, 6 runs (spin-polarised): from 15 s (22 atoms, 150 k-points) to 82 s (44 atoms, 108 k-points) on 16 vCPUs (Intel Xeon), summing to 3.6 min.", "r²SCAN relaxation (22 atoms, 36 k-points, spin-polarised, 5 steps): 22 s on 16 vCPUs (Intel Xeon).", "r²SCAN single point with band energies, 2 runs (44 atoms, 108 k-points, spin-polarised): 2.5 min (bands at 29 k-points) and 3.5 min (bands at 59 k-points) on 16 vCPUs (Intel Xeon).", "Together these used 2.8 vCPU-hours."]}}